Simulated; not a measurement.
{"reaction": "[CeF₃(H₂O)₅]⁺ + F⁻ ⇌ [CeF₄(H₂O)₄] + H₂O", "what": "Binding of F⁻, to give Ce(IV) with 4 × fluoride, at a net charge of 0", "ligand": {"name": "fluoride", "as_a_neutral_molecule": "HF", "SMILES_without_its_movable_protons,_and_with_its_donors_numbered": "[F-:1]"}, "about": "An equilibrium in water at 25 °C and infinite dilution, of the sort that decides what wet etches, cleans and polishes dissolve and keep in solution. A complex here has one central atom, and is given in its lowest form found, with whatever number of bound waters that has. Ions and ligands are crossed to fill series, so many of these species would really precipitate, polymerise or react further, or form too slowly to be seen, and none of that is considered.", "series": ["Binding of F⁻, to give M(IV) with 4 × fluoride, at a net charge of 0", "Binding of L, with a charge of −1, to give Ce(IV) with 4 × L, at a net charge of 0", "Binding of F⁻, to give Ce(IV) with n × fluoride, at a net charge of +4 − n"], "method": {"solvent": "There are two models of the water, both inside a continuum. The fuller one gives each solute 12 explicit outer waters, beyond any that are bound to its centre. The other has no outer waters. The continuum has no hydrogen bonds, and hydrates small or highly charged ions too weakly, so without outer waters a reaction that neutralises charge is often too favourable by many powers of ten.", "structures": "The learned potential OrbMol-v2, with a cheap continuum and corrections from DFT, searched the number of bound waters, the donors, the protons' places, the shape and the conformation. The lowest forms were then relaxed in B3LYP-D4 by PySCF, in C-PCM water with SMD's radii, with def2-SVP on H to F, def2-TZVP on heavier atoms (less the main groups' f functions), and diffuse functions on N, chalcogens and halogens. They were ranked by their free energy in ωB97M-V, the main method, less 8 kJ/mol for each bound water, which is our estimate of its gain from outer waters. The lowest was given outer waters, as were any close second and any likely form with one or two more bound waters, which may last only among outer ones. The lowest of those was then taken, by that method and the potential's vibrations, or by DFT's own where those were in doubt. It's used in every method. The model with no outer waters uses the form from which that cluster was begun, which needn't be its own lowest. Except under its clusters, a species is described below as it is with no outer waters.", "outer_waters": "The learned potential searched about 250 arrangements of the outer waters on that form, and B3LYP-D4 relaxed the whole of the likeliest cluster in which the solute keeps its protons and ligands. Its vibrations are from one-sided differences of DFT's forces, less the potential's estimate of their anharmonic error. A solute X has the chemical potential of X(H₂O)₁₂, less that of (H₂O)₁₂ at a twelfth of the liquid's concentration. One minimum so stands for the liquid's many arrangements. Bound waters may come off as it relaxes, which leaves more than 12 outer ones, and those further ones are subtracted at water's own chemical potential. The solute's conformation isn't searched again among the waters, so it may keep an inner hydrogen bond that they would really open. A free ligand, or an ion with only water's ligands, usually has the mean of two or three independent searches. Any CCSD(T) value with outer waters is ωB97M-V's, plus what CCSD(T) changes in the reaction without them, in which each proton is for this counted as H₃O⁺ less H₂O. There is none if a species has another form among the waters.", "free_energies": "All methods share the terms for nuclear motion: a rigid rotor with B3LYP-D4's unscaled harmonic vibrations, from differences of its forces, with Grimme's free-rotor entropy for modes under about 100 cm⁻¹. Small imaginary wavenumbers, which waters' nearly free turns often give, count as real. The terms include the spin's multiplicity and the symmetry number, which for a complex and its clusters is that of its donors on the nearest ideal polyhedron, halved if it's chiral and its ligand isn't. A linear complex has the whole molecule's, if that is larger. Other forms, conformers and orbital degeneracy aren't counted. Solutes are at 1 mol/L, and water is the pure liquid.", "stand_ins": "So it searched again, with a closed-shell element standing in for the centre, for the forms and outer waters of [CeF₃(H₂O)₅]⁺, and for the forms and outer waters of [CeF₄(H₂O)₄]. DFT relaxed both results with the real element, and the second was taken if it was clearly lower or a new form.", "energies": "Final energies are single points by PySCF, in the def2-TZVPD basis with density fitting, in SMD's continuum of water at 25 °C, with SMD18's radii for Br and I and at least 2 Å for each metal. Elements past Kr have def2's scalar-relativistic core potentials, and there is no other relativity, no spin–orbit coupling and no counterpoise correction. The second continuum is C-PCM, with 1.2 times the van der Waals radii (1.32 Å for H, and at least 2.4 Å for metals) and no surface tensions. The values in a vacuum are on the same structures. There most ions with two or more negative charges don't bind their last electrons, which only the basis holds in. Ce has def2-TZVP, with no diffuse functions.", "water": "With outer waters, a water molecule's chemical potential is the step from (H₂O)₁₂ to (H₂O)₁₃, by the means of about 16 searches of each. Without them, it's that of one molecule in the continuum, at 55.34 mol/L.", "properties": "Charges, spins and Wiberg's bond orders are of ωB97M-V's orbitals in SMD, in intrinsic atomic orbitals that are built on the free atoms' Hartree–Fock orbitals. The frontier levels are that calculation's too, where the lowest empty one is often a diffuse state, and the dipole is about the centre of mass.", "tests": "Of 464 species that were searched again with twice the starts, 13 came out over 14 kJ/mol lower with outer waters, which is 2.5 powers of ten in a constant, and 13 as much higher. The largest fall was 25 kJ/mol. Of 925 searches of outer waters on ions that had several, 1 ended over 25 kJ/mol above their middle one, or the lower of two. Such a stray is left out, but wouldn't be noticed in a complex with a ligand, which nearly always has only one. In 189 reactions with no outer waters, ωB97M-V/def2-QZVPPD was 2.9 kJ/mol from the main method on average (4.2% of their free energies' mean size). In 189 reactions with no outer waters, ωB97M-V by Psi4 was 0.9 kJ/mol from the main method on average (1.3% of their free energies' mean size).", "runs": "The runs below include those on rival forms, whose warnings needn't apply to the forms that are used."}, "results": [{"model": "with 12 outer waters", "equation": "[CeF₃(H₂O)₅]⁺ + F⁻ ⇌ [CeF₄(H₂O)₄] + H₂O", "known_error": "Against 553 binding constants that were measured, or follow from measured constants, ωB97M-V's values with 12 outer waters were 2.5 powers of ten off on average (50% of their mean size), with a mean error of +1.8. The other methods' average misses were: PBE0-D3(BJ) 3.3, r²SCAN-D4 2.9, CCSD(T) 2.5 (on 131). Between like-charged cases that differ only in the ion or the ligand, the 2741 changes were off by 67% of their measured mean size, and 92% of the 1754 of a power of ten or more had the right sign. Within one oxidation state, the 2708 changes were off by 67% of their measured mean size, and 92% of the 1736 of a power of ten or more had the right sign. The check of ωB97M-V, whose marks were 2 powers of ten, 50% and 85%, was missed. For the 270 with a ligand that we class, like this one, as binding by one donor, the mean error was +0.3, with a standard deviation of 1.9. For the 47 with this case's charges, the mean error was +0.0, with a standard deviation of 2.1. For the 44 with this ligand, the mean error was +0.1, with a standard deviation of 1.5. Too few have this ion to give an error for those.", "scatter": "Independent searches of one solute's outer waters scatter by about 6 kJ/mol, which here is a standard deviation of about 1.5 in the value.", "log₁₀ K of binding": {"ωB97M-V": 4.6, "PBE0-D3(BJ)": 4.6, "r²SCAN-D4": 4.5}, "agreement": "The 3 methods agree in sign, and span 0.1, or 2% of ωB97M-V's value. They share the structures and the model of the water, whose errors aren't in that spread."}, {"model": "with no outer waters", "equation": "[CeF₃(H₂O)₅]⁺ + F⁻ ⇌ [CeF₄(H₂O)₄] + H₂O", "known_error": "Against 553 binding constants that were measured, or follow from measured constants, ωB97M-V's values with no outer waters were 9.3 powers of ten off on average (185% of their mean size), with a mean error of +9.3. The other methods' average misses were: PBE0-D3(BJ) 10.0, r²SCAN-D4 10.1, LC-ωPBE-D3(BJ) 10.4, CCSD(T) 9.1 (on 188). Between like-charged cases that differ only in the ion or the ligand, the 2741 changes were off by 121% of their measured mean size, and 93% of the 1754 of a power of ten or more had the right sign. Within one oxidation state, the 2708 changes were off by 120% of their measured mean size, and 93% of the 1736 of a power of ten or more had the right sign. The check of ωB97M-V, whose marks were 2 powers of ten, 50% and 85%, was missed. For the 270 with a ligand that we class, like this one, as binding by one donor, the mean error was +6.9, with a standard deviation of 5.1. For the 47 with this case's charges, the mean error was +7.4, with a standard deviation of 4.2. For the 44 with this ligand, the mean error was +14.4, with a standard deviation of 3.7. Too few have this ion to give an error for those.", "log₁₀ K of binding": {"ωB97M-V": 18.2, "PBE0-D3(BJ)": 18.3, "r²SCAN-D4": 19.5, "LC-ωPBE-D3(BJ)": 17.6}, "agreement": "The 4 methods agree in sign, and span 1.9, or 10% of ωB97M-V's value. They share the structures and the model of the water, whose errors aren't in that spread.", "in_another_continuum": {"ωB97M-V in C-PCM": 22.8}}], "free_energy's_parts_kJ_per_mol": {"ωB97M-V energy in a vacuum": -682.8, "ωB97M-V SMD solvation": 578.6, "B3LYP-D4 nuclear motion, with spin and symmetry": 0.4, "total with no outer waters": -103.8, "ωB97M-V change to the model with outer waters": 77.8, "total with 12 outer waters": -26.0}, "species": [{"species": "[CeF₃(H₂O)₅]⁺", "spin": "singlet", "coordination_number": 8, "shape": "dodecahedral", "bonds_to_the_centre": [{"donor": "F", "B3LYP-D4_lengths_Å": [2.102, 2.109, 2.11], "ωB97M-V_bond_orders": [0.94, 0.94, 0.93]}, {"donor": "H₂O", "B3LYP-D4_lengths_Å": [2.541, 2.543, 2.569, 2.57, 2.573], "ωB97M-V_bond_orders": [0.33, 0.33, 0.32, 0.31, 0.31]}], "ωB97M-V_charges_e": {"Ce": 1.42, "F, on average": -0.45, "H₂O, on average": 0.18}, "most_positive_proton": {"on": "O", "ωB97M-V_charge_e": 0.432, "B3LYP-D4_bond_length_Å": 0.971}, "ωB97M-V_levels_eV": {"highest filled": -12.138, "lowest empty": -1.77}, "ωB97M-V_dipole_D": 11.75, "ωB97M-V_SMD_solvation_energy_kJ_per_mol": -421.8, "B3LYP-D4_zero_point_energy_kJ_per_mol": 326.0, "symmetry_number": 1, "searched": {"relaxations by the learned potential": 528, "constitutions ranked by DFT": 27, "forms that DFT began to relax": 19}, "other_forms": [{"form": "[CeF₃(H₂O)₆]⁺", "spin": "singlet", "shape": "tricapped trigonal prismatic", "donors": {"F": 3, "H₂O": 6}, "free_energy_above_it_with_no_outer_waters_kJ_per_mol": {"ωB97M-V": 16.5, "PBE0-D3(BJ)": 22.6, "r²SCAN-D4": 13.1, "LC-ωPBE-D3(BJ)": 24.7}}, {"form": "[CeF₃(H₂O)₄]⁺", "spin": "singlet", "shape": "pentagonal bipyramidal", "donors": {"F": 3, "H₂O": 4}, "free_energy_above_it_with_no_outer_waters_kJ_per_mol": {"ωB97M-V": 1.9, "PBE0-D3(BJ)": -4.0, "r²SCAN-D4": 3.9, "LC-ωPBE-D3(BJ)": -7.8}}], "forms_compared_with_outer_waters": {"about": "Each is from its own search, and as DFT left it. Their free energies are by ωB97M-V and the learned potential's vibrations, and are unsure by about 10 kJ/mol. ", "forms": [{"form": "[CeF₃(H₂O)₅]⁺", "spin": "singlet", "shape": "dodecahedral", "donors": {"F": 3, "H₂O": 5}, "free_energy_kJ_per_mol": 0}, {"form": "[CeF₃(H₂O)₆]⁺", "spin": "singlet", "shape": "tricapped trigonal prismatic", "donors": {"F": 3, "H₂O": 6}, "free_energy_kJ_per_mol": 26}]}, "its_clusters_with_outer_waters": [{"hydrogen_bonds_given_to_the_outer_waters": 10, "hydrogen_bonds_taken_from_them": 4, "ωB97M-V_charge_on_them_e": 0.45, "B3LYP-D4_bonds_to_the_centre_Å": {"F": [2.102, 2.153, 2.154], "H₂O": [2.5, 2.534, 2.536, 2.542, 2.6]}, "ωB97M-V_chemical_potential_less_that_with_no_outer_waters_kJ_per_mol": -6.8}]}, {"species": "F⁻", "spin": "singlet", "ωB97M-V_most_negative_donor's_charge_e": -1.0, "ωB97M-V_levels_eV": {"highest filled": -10.196, "lowest empty": 3.901}, "ωB97M-V_dipole_D": 0.0, "ωB97M-V_SMD_solvation_energy_kJ_per_mol": -358.7, "B3LYP-D4_zero_point_energy_kJ_per_mol": 0.0, "symmetry_number": 1, "its_clusters_with_outer_waters": [{"hydrogen_bonds_given_to_the_outer_waters": 0, "hydrogen_bonds_taken_from_them": 5, "ωB97M-V_charge_on_them_e": -0.36, "ωB97M-V_chemical_potential_less_that_with_no_outer_waters_kJ_per_mol": -73.5}, {"hydrogen_bonds_given_to_the_outer_waters": 0, "hydrogen_bonds_taken_from_them": 4, "ωB97M-V_charge_on_them_e": -0.35, "ωB97M-V_chemical_potential_less_that_with_no_outer_waters_kJ_per_mol": -68.4}, {"hydrogen_bonds_given_to_the_outer_waters": 0, "hydrogen_bonds_taken_from_them": 4, "ωB97M-V_charge_on_them_e": -0.33, "ωB97M-V_chemical_potential_less_that_with_no_outer_waters_kJ_per_mol": -70.5}]}, {"species": "[CeF₄(H₂O)₄]", "spin": "singlet", "coordination_number": 8, "shape": "dodecahedral", "bonds_to_the_centre": [{"donor": "F", "B3LYP-D4_lengths_Å": [2.135, 2.135, 2.138, 2.14], "ωB97M-V_bond_orders": [0.86, 0.86, 0.86, 0.85]}, {"donor": "H₂O", "B3LYP-D4_lengths_Å": [2.613, 2.617, 2.618, 2.635], "ωB97M-V_bond_orders": [0.28, 0.28, 0.28, 0.27]}], "ωB97M-V_charges_e": {"Ce": 1.35, "F, on average": -0.49, "H₂O, on average": 0.16}, "most_positive_proton": {"on": "O", "ωB97M-V_charge_e": 0.427, "B3LYP-D4_bond_length_Å": 0.971}, "ωB97M-V_levels_eV": {"highest filled": -11.974, "lowest empty": -1.209}, "ωB97M-V_dipole_D": 5.56, "ωB97M-V_SMD_solvation_energy_kJ_per_mol": -171.0, "B3LYP-D4_zero_point_energy_kJ_per_mol": 265.2, "symmetry_number": 4, "searched": {"relaxations by the learned potential": 528, "constitutions ranked by DFT": 29, "forms that DFT began to relax": 18}, "other_forms": [{"form": "[CeF₄(H₂O)₃]", "spin": "singlet", "shape": "pentagonal bipyramidal", "donors": {"F": 4, "H₂O": 3}, "free_energy_above_it_with_no_outer_waters_kJ_per_mol": {"ωB97M-V": -3.6, "PBE0-D3(BJ)": -10.4, "r²SCAN-D4": -2.3, "LC-ωPBE-D3(BJ)": -12.2}}, {"form": "[CeF₄(H₂O)₂]", "spin": "singlet", "shape": "octahedral", "donors": {"F": 4, "H₂O": 2}, "free_energy_above_it_with_no_outer_waters_kJ_per_mol": {"ωB97M-V": -8.4, "PBE0-D3(BJ)": -21.2, "r²SCAN-D4": -4.9, "LC-ωPBE-D3(BJ)": -25.4}}], "B3LYP-D4_harmonic_wavenumbers_cm⁻¹": "50 60 71 79 89 100 102 110 114 130 133 143 147 151 161 166 181 190 194 213 216 320 342 352 372 387 410 412 452 457 461 466 477 1564 1568 1570 1573 3747 3757 3759 3760 3828 3835 3837 3839", "B3LYP-D4_atoms_Å": "Ce 0.000 0.000 0.000; F -1.895 0.118 -0.982; F 0.880 1.235 -1.503; F -0.238 -2.041 0.595; F 1.144 0.755 1.637; O 0.347 -1.496 -2.141; O -1.657 -0.126 2.022; O 2.433 -0.938 -0.237; O -0.939 2.378 0.539; H -0.905 2.634 1.474; H 2.738 -1.426 0.545; H 0.217 -1.023 -2.979; H -2.219 -0.916 1.982; H 2.417 -1.591 -0.956; H -2.273 0.623 2.071; H -1.868 2.489 0.279; H -0.250 -2.260 -2.186", "forms_compared_with_outer_waters": {"about": "Each is from its own search, and as DFT left it. Their free energies are by ωB97M-V and the learned potential's vibrations, and are unsure by about 10 kJ/mol. ", "forms": [{"form": "[CeF₄(H₂O)₄]", "spin": "singlet", "shape": "dodecahedral", "donors": {"F": 4, "H₂O": 4}, "free_energy_kJ_per_mol": 0}, {"form": "[CeF₄(H₂O)₂]", "spin": "singlet", "shape": "octahedral", "donors": {"F": 4, "H₂O": 2}, "free_energy_kJ_per_mol": 36}]}, "its_clusters_with_outer_waters": [{"hydrogen_bonds_given_to_the_outer_waters": 7, "hydrogen_bonds_taken_from_them": 7, "ωB97M-V_charge_on_them_e": 0.14, "B3LYP-D4_bonds_to_the_centre_Å": {"F": [2.115, 2.155, 2.168, 2.26], "H₂O": [2.513, 2.558, 2.576, 2.61]}, "ωB97M-V_chemical_potential_less_that_with_no_outer_waters_kJ_per_mol": -8.9}], "the_first_cluster's_B3LYP-D4_atoms_Å": "Ce 0.000 0.000 0.000; F -1.482 0.194 -1.695; F 1.570 1.157 -0.915; F -0.559 -2.000 0.402; F 0.466 0.841 1.943; O 0.909 -1.418 -1.949; O -2.232 0.080 1.152; O 2.092 -1.114 0.960; O -0.775 2.488 -0.142; H -0.281 3.005 0.541; H 2.557 -1.740 0.346; H 1.228 -0.817 -2.665; H -2.841 -0.671 0.925; H 2.763 -0.481 1.258; H -2.747 0.901 0.988; H -1.732 2.594 0.082; H 0.266 -2.047 -2.378; O -2.426 3.069 -4.116; H -1.725 3.471 -3.548; H -2.005 2.232 -4.406; O 3.009 -2.832 -0.921; H 2.304 -2.393 -1.457; H 3.843 -2.596 -1.354; O -1.000 0.652 -4.333; H -1.216 0.397 -3.409; H -1.240 -0.116 -4.874; O -5.032 -0.513 -3.454; H -4.659 0.322 -3.079; H -4.931 -0.427 -4.414; O -3.073 -1.954 -2.147; H -3.797 -1.573 -2.700; H -2.493 -1.182 -1.965; O 0.675 3.529 1.943; H 1.564 3.830 1.701; H 0.772 2.571 2.135; O -3.859 -1.988 0.482; H -4.798 -1.756 0.545; H -3.672 -2.054 -0.488; O -3.773 1.613 -2.200; H -3.418 2.240 -2.880; H -2.985 1.076 -1.973; O -3.449 2.440 0.364; H -3.999 3.139 0.748; H -3.765 2.288 -0.562; O -0.358 3.919 -2.472; H 0.455 3.575 -2.873; H -0.480 3.383 -1.651; O -0.807 -3.184 -3.066; H -1.708 -2.833 -2.859; H -0.754 -3.199 -4.034; O 1.714 0.625 -3.634; H 1.718 1.088 -2.774; H 0.802 0.745 -3.982"}], "run_times": ["a search by a learned potential (OrbMol-v2, with a cheap continuum), with single points by B3LYP-D4 in C-PCM water in PySCF, 3 runs (3 to 22 atoms): 18 to 429 s each on 8 vCPUs (AMD EPYC).", "relaxation of the likeliest forms by B3LYP-D4 in C-PCM water, in PySCF, 6 runs (10 to 22 atoms): 88 to 1,763 s each on 8 vCPUs (AMD EPYC, Intel Xeon).", "a search by a learned potential (OrbMol-v2, with a cheap continuum), with single points and forces by B3LYP-D4 in C-PCM water in PySCF, 2 runs (20 to 22 atoms): 392 to 423 s each on 8 vCPUs (Intel Xeon).", "a search by a learned potential (OrbMol-v2, with a cheap continuum and a closed-shell stand-in for the centre), with single points and forces by B3LYP-D4 in C-PCM water in PySCF, 2 runs (20 to 22 atoms): 584 to 679 s each on 8 vCPUs (AMD EPYC).", "relaxation of the likeliest forms by B3LYP-D4 in C-PCM water, in PySCF (3 atoms): 17 s on 4 vCPUs (AMD EPYC).", "vibrations by B3LYP-D4 in C-PCM water, in PySCF (3 atoms): 5 s on 4 vCPUs (AMD EPYC).", "def2-TZVPD single points in PySCF, in four functionals in SMD water, and in ωB97M-V also in C-PCM and a vacuum, 13 runs (1 to 22 atoms): 8 to 1,033 s each on 4 vCPUs (AMD EPYC, Intel Xeon).", "vibrations by B3LYP-D4 in C-PCM water, in PySCF, 7 runs (11 to 22 atoms): 149 to 1,064 s each on 16 vCPUs (AMD EPYC, Intel Xeon).", "a search of outer waters by a learned potential (OrbMol-v2, with a cheap continuum), 7 runs (37 to 58 atoms): 409 to 994 s each on 32 vCPUs (AMD EPYC, Intel Xeon).", "relaxation with outer waters by B3LYP-D4 in C-PCM water, in PySCF, 9 runs (37 to 55 atoms): 219 to 2,446 s each on 16 vCPUs (AMD EPYC).", "a search of outer waters by a learned potential (OrbMol-v2, with a cheap continuum), with a closed-shell stand-in for the centre, 4 runs (47 to 58 atoms): 792 to 1,625 s each on 32 vCPUs (AMD EPYC, Intel Xeon).", "def2-TZVPD single points in PySCF, in three functionals in SMD water, 3 runs (53 to 58 atoms): 1,055 to 1,458 s each on 32 vCPUs (AMD EPYC, Intel Xeon).", "relaxation with outer waters by B3LYP-D4 in C-PCM water, in PySCF, 2 runs (58 atoms): 1,010 to 1,046 s each on 32 vCPUs (Intel Xeon).", "vibrations with outer waters by B3LYP-D4 in C-PCM water, in PySCF, 9 runs (37 to 55 atoms): 590 to 2,491 s each on 32 vCPUs (AMD EPYC, Intel Xeon).", "single point by B3LYP-D4 in C-PCM water, in PySCF (1 atoms): 10 s on 4 vCPUs (AMD EPYC).", "def2-TZVPD single points in PySCF, in three functionals in SMD water, 3 runs (37 atoms): 510 to 528 s each on 8 vCPUs (AMD EPYC).", "a search for forms with more bound waters by a learned potential (OrbMol-v2, with a cheap continuum), with single points by B3LYP-D4 in C-PCM water in PySCF (20 atoms): 99 s on 8 vCPUs (AMD EPYC).", "def2-TZVPD single points in PySCF, in three functionals in SMD water (47 atoms): 1,242 s on 16 vCPUs (AMD EPYC)."]}